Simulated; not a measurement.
{"formula": "Zr2Mo3Co", "space_group": "R-3m", "property": "magnetocrystalline anisotropy and orbital moments", "method": {"name": "r²SCAN with spin–orbit coupling, in the projected form, by second variation, summed by tetrahedra", "program": "dft", "known_error": "On 20 ferromagnetic metals in our tests, given their measured structures and orders, it had the measured easy direction for 16 and the anisotropy constant within a factor of two for 10, but another order can reverse its sign. r²SCAN has no unique form for spins that can tilt. On 60 random magnets with small cells, in the DFT code but with smearing, older PAW data and coarser k-meshes, the spin–orbit part in its multicollinear form, which we trust less, differed from the projected form's by a median of 21%, and had the other sign for 6. In the projected form, second variation came within 10% of self-consistent runs for 56 of the 58 of those that had both."}, "notes": ["The anisotropy is for 0 K, and includes the dipolar energy. We haven't tested the orbital moments against measurements.", "The remaining notes are on the crystal's structure and ground state.", "r²SCAN puts the magnetic metals Cr, Fe and Co too low in energy beside many of their compounds, so one that has been made can seem unstable, most of all where that element is among its competing phases.", "r²SCAN can give a metal moments that are too large, or that the real one lacks, and can choose the wrong order."], "caution": "The crystal's structure or ground state is in some doubt; see the notes after the results.", "structure": {"cell": {"a": 5.205, "c": 13.212}, "sites": [["Zr", "6c", 0, 0, 0.3739], ["Mo", "9d", 0.5, 0, 0.5], ["Co", "3a", 0, 0, 0]], "relaxed_in": "r²SCAN", "starting_structure": "a calculated one from the Alexandria database"}, "values": {"anisotropy_constant_MJ_per_m3": 0.19, "anisotropy_energy_meV_per_magnetic_atom": 0.13, "easy_axis": "a", "hard_axis": "[0.50 1 0.90]", "direction_is_clear_of_the_k_point_error": true, "orbital_moments_μB": {"spins along a": {"Zr": 0.001, "Mo": -0.003, "Co": 0.09}, "spins along [0.50 1 −0.13]": {"Zr": -0.005, "Mo": 0.001, "Co": 0.088}}}, "ground_state": {"method": "r²SCAN", "program": "dft", "energy_above_hull_meV_per_atom": 83, "magnetic_order": "antiferromagnetic"}, "notes_on_the_results": {"notes": ["In the calculated order, spins are opposed in 2/3 of the Co–Co pairs at 5.20 Å and in 1/3 at 5.33 Å. The real crystal's pattern can be another.", "Spin–orbit coupling is added to the collinear state by second variation. In r²SCAN the spin moments within atomic spheres are Zr ±0.06; Mo ±0.12 and 0.00; Co ±1.58 μB.", "The easiest direction is a. Spins along [0.50 1 −0.13] cost 0.125 meV per magnetic atom more, and along [0.50 1 0.90], the hardest, 0.476. The barrier between the first two is K = 0.195 MJ/m³, to within about 0.019 from the k-points and how they are summed. The order has less symmetry than the crystal, and this is for the domain whose spins are reversed by the shortest step along [110] and kept by that along a.", "In meV per magnetic atom, the energy along [0.50 1 −0.13] less that along a is made of +0.121 from spin–orbit coupling in second variation with smearing, −0.002 from removing the smearing and +0.007 from the dipolar fields between the atoms (without a sample's shape). Half the change in each element's spin–orbit energy is Zr +0.027, Mo +0.017, Co +0.076. That splits what two elements cause together equally between them, and would add up to the first part if second order were exact.", "Orbital moments are means over a site's atoms, projected on orthogonalised (Löwdin) atomic orbitals, in second variation, and positive where parallel to the atom's spin.", "The dipolar part is summed over the spin density of the run without spin–orbit coupling. It leaves out each atom's field on itself, taking an atom to be all the points that lie nearest to it.", "In its projected form, r²SCAN sees the spin density only along the direction that is being tested, so a tilt of the spins away from that direction has no exchange field.", "The finest k-mesh has 1,536 points. The directions' energies are summed on it by tetrahedra, which have no smearing but converge more slowly with the k-mesh. The density, the spin and orbital moments and the elements' shares have a Gaussian smearing of 0.1 eV. The PAW data and the cutoff, of 561 eV, are the defaults of the DFT code.", "The remaining notes are on the crystal's structure and ground state.", "Another structure of this formula, one from the Materials Project in space group P6_3/mmc, lies 6 meV per atom below the crystal.", "In its magnetic order, a distortion strains the crystal by up to 0.3%, which is averaged out in the structure that is given."]}, "run_times": {"this_property": ["r²SCAN single point (12 atoms, 192 k-points, spin-polarised): 83 s on 8 vCPUs (Intel Xeon).", "NumPy and SciPy, dipolar sum over the spin density: 8 s on 8 vCPUs (Intel Xeon).", "r²SCAN single point with force-theorem magnetic anisotropy, continued from the converged state (12 atoms, 192 k-points, 1,536-point k-mesh for the non-self-consistent bands, spin-polarised): 11 min on 8 vCPUs (Intel Xeon).", "Together these used 1.7 vCPU-hours."]}}